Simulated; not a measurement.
{"material": "amorphous La₀.₇Nb₀.₃O₁.₈ on monolayer MoS₂", "family": "amorphous insulators on monolayer channels", "design": {"channel": "MoS2", "host": "La", "guest": "Nb", "share": 0.3, "nitrogen": 0}, "what": "one periodic stack of amorphous La₀.₇Nb₀.₃O₁.₈ and monolayer MoS₂, with two interfaces", "formula": "La25Mo12Nb11H8O69S24", "method": "A stack is periodic, with one perfect trigonal prismatic sheet of 12 formula units between the two faces of a film of the insulator. The film was melted and quenched alone by the learned potential PET-MAD, with every mass set to 25 u, and four hydrogens on each face, which extra anions balance (two H₂O in an oxide). Restraints kept it within 21 Å, the anions apart, and each hydrogen on an anion near its face. That potential, with D3's dispersion, laid the sheet on the film and set the stack's height. Then r²SCAN+rVV10 relaxed its atoms for up to about eight steps at Γ, and r²SCAN at one other k-point lined up the sheet and the film's middle by the potentials at their atoms. The insulator's edges are medians over 6 cells of the glass alone, which PET-MAD quenched and r²SCAN relaxed. They are from PBE0 with 1/ε∞ of exact exchange, in one snapshot of PET-MAD's zero-point and 300 K vibrations. The sheet is cut from the 2H crystal, as r²SCAN+rVV10 relaxes that. Its edges are the free sheet's in HSE06, each moved as spin–orbit coupling moves r²SCAN's. The code is our DFT code, but for the crystal, the spin–orbit shifts and the glass's ε∞, which are VASP's.", "check_against_measurements": {"summary": "This method failed its check, against 20 barriers for holes by photoemission on MoS₂ and WS₂ of one or more layers. A change of insulator was 1.31 eV off (root mean square), where 0.5 was allowed and predicting no change gives 1.28. The values were 1.0 eV off, and the worst, one each of TiO₂ and ZnO, 2.5 eV. Three changes of channel on silica were 0.95 eV off, against 0.57. Six conduction edges by internal photoemission were from 0.4 eV too low to 1.4 eV too high. These figures are from before hydrogen was tethered to the anions in the melt. The channel's gap, which the barrier for electrons subtracts, is unchecked, as are the density, the permittivity and the bonds.", "properties": {}}, "caveats": ["The barriers rest on the dipoles of the film's faces, which the potential and the assumed amount of hydrogen set, and the standard errors leave that out. The potential feels no long-range field, and nothing keeps a film unpolarised. So a stack's barriers are for the film's middle, between faces whose own can differ by 2 eV. An insulator that is grown on a sheet may meet it quite differently, and its screening of the sheet's gap isn't included.", "A stack has a gap if r²SCAN gives it over 0.3 eV at its one k-point. The others are averaged in, and the mean is unsound if they are the majority.", "By our own rule, a cell is partly crystallised if its cations' strongest Bragg peak is over half a perfect crystal's. Glassy ones have 0.15 to 0.4 of it, and some lie between.", "The hybrid's gaps of these glasses can miss those of real films by about 2 eV either way. Silica's is 9.9 eV against a measured 8.9 (Afanas'ev and Stesmans, 2000).", "The quick quench leaves defects in some films, such as molecules of water, or silicon with under four anions."], "this_stack": {"electron_barrier_ev": 2.586, "hole_barrier_ev": 0.704, "r2scan_gap_at_one_k_point_ev": 1.692}, "mean_of_all_stacks": {"electron_barrier_ev": 3.017, "hole_barrier_ev": 0.274, "percent_with_a_gap": 100.0}, "partly_crystallised": false, "strongest_bragg_peak_of_the_cations": 0.265, "closest_pair_across_without_hydrogen": {"atoms": "S–O", "angstrom": 2.72}, "hydrogens_on_no_anion": 0, "oxygens_with_two_or_more_hydrogens": 1, "quench_ps": 14.7, "structure_from_learned_potential": {"lattice_angstrom": [[11.0, 0.0, 0.0], [-5.5, 9.526, 0.0], [0.0, 0.0, 24.961]], "sites_fractional": [["Mo", 0.1692, 0.667, 0.0672], ["S", 0.8363, 0.3312, 0.0046], ["S", 0.8349, 0.3318, 0.1296], ["Mo", 0.3359, 1.0, 0.067], ["S", 0.0037, 0.666, 0.0046], ["S", 0.003, 0.6652, 0.1297], ["Mo", 0.1674, 0.1636, 0.0683], ["S", 0.8366, 0.8326, 0.0047], ["S", 0.8366, 0.8326, 0.1296], ["Mo", 0.3358, 0.4983, 0.0686], ["S", 0.0019, 0.1651, 0.0056], ["S", 0.0008, 0.1642, 0.1299], ["Mo", 0.5031, 0.8344, 0.0674], ["S", 0.1696, 0.4983, 0.0058], ["S", 0.168, 0.4993, 0.1298], ["Mo", 0.5019, 0.3303, 0.0673], ["S", 0.1686, 0.9984, 0.0053], ["S", 0.1685, 0.9973, 0.1301], ["Mo", 0.6717, 0.6669, 0.0671], ["S", 0.333, 0.3307, 0.0068], ["S", 0.3361, 0.3315, 0.1306], ["Mo", 0.8355, 0.9981, 0.0673], ["S", 0.5018, 0.6652, 0.0058], ["S", 0.5052, 0.668, 0.1289], ["Mo", 0.6693, 0.1659, 0.0671], ["S", 0.3366, 0.8336, 0.0049], ["S", 0.3356, 0.8355, 0.1291], ["Mo", 0.839, 0.4984, 0.0668], ["S", 0.5026, 0.1655, 0.0048], ["S", 0.5025, 0.1651, 0.1297], ["Mo", 0.0022, 0.8312, 0.0673], ["S", 0.6708, 0.4985, 0.0056], ["S", 0.672, 0.4979, 0.1275], ["Mo", 0.0007, 0.3306, 0.0678], ["S", 0.6692, 0.9991, 0.0049], ["S", 0.6699, 0.0008, 0.1295], ["O", 0.2118, 0.6555, 0.574], ["O", 0.8683, 0.677, 0.5849], ["O", 0.3196, 0.317, 0.8101], ["O", 0.3443, 0.178, 0.6426], ["La", 0.0589, 0.6528, 0.4022], ["O", 0.2258, 0.9606, 0.5259], ["O", 0.5195, 0.2051, 0.8427], ["O", 0.2029, 0.2717, 0.4716], ["O", 0.3357, 0.0874, 0.2847], ["La", 0.9635, 0.6976, 0.7853], ["Nb", 0.6431, 0.3246, 0.4449], ["O", 0.6966, 0.1579, 0.2942], ["La", 0.4236, 0.6797, 0.4026], ["Nb", 0.4022, 0.3903, 0.4687], ["O", 0.5751, 0.2517, 0.3732], ["O", 0.7828, 0.7636, 0.7309], ["La", 0.3135, 0.3242, 0.7079], ["O", 0.8845, 0.6873, 0.2668], ["La", 0.4607, 0.1735, 0.5651], ["Nb", 0.5989, 0.6826, 0.6983], ["O", 0.5165, 0.0779, 0.6523], ["O", 0.8107, 0.0845, 0.4367], ["O", 0.8266, 0.4032, 0.4082], ["Nb", 0.253, 0.8023, 0.5212], ["Nb", 0.9479, 0.2322, 0.6629], ["Nb", 0.7465, 0.3314, 0.3248], ["Nb", 0.9909, 0.3887, 0.7882], ["O", 0.4149, 0.3762, 0.5487], ["La", 0.7355, 0.4041, 0.6771], ["Nb", 0.7752, 0.9181, 0.4702], ["O", 0.9483, 0.9444, 0.4866], ["O", 0.2018, 0.8735, 0.6609], ["O", 0.6445, 0.8656, 0.2557], ["O", 0.4337, 0.4408, 0.3962], ["O", 0.8881, 0.203, 0.8104], ["O", 0.0332, 0.3969, 0.5072], ["O", 0.6688, 0.3889, 0.59], ["La", 0.027, 0.3074, 0.4268], ["La", 0.6039, 0.9355, 0.6097], ["La", 0.5737, 0.4303, 0.8175], ["La", 0.3997, 0.7486, 0.7859], ["O", 0.7077, 0.7872, 0.6318], ["O", 0.396, 0.6567, 0.8706], ["O", 0.6388, 0.4802, 0.4742], ["O", 0.4389, 0.9275, 0.5499], ["La", 0.1416, 0.629, 0.6728], ["O", 0.146, 0.3157, 0.6371], ["O", 0.1496, 0.1497, 0.8926], ["O", 0.2031, 0.7732, 0.3024], ["La", 0.2563, 0.3991, 0.8867], ["O", 0.8362, 0.1303, 0.6066], ["O", 0.4909, 0.4628, 0.9008], ["Nb", 0.511, 0.6837, 0.2467], ["La", 0.9003, 0.4849, 0.5473], ["O", 0.8122, 0.2447, 0.7084], ["O", 0.4291, 0.2195, 0.4635], ["O", 0.6315, 0.925, 0.7895], ["O", 0.2984, 0.7783, 0.4512], ["O", 0.0504, 0.6813, 0.4934], ["O", 0.9434, 0.2288, 0.3405], ["La", 0.8679, 0.9812, 0.7869], ["La", 0.4378, 0.9506, 0.276], ["La", 0.1668, 0.0334, 0.4474], ["La", 0.2143, 0.4352, 0.5584], ["Nb", 0.0671, 0.209, 0.2938], ["O", 0.4888, 0.5812, 0.759], ["O", 0.9376, 0.6451, 0.6919], ["O", 0.4764, 0.757, 0.6854], ["La", 0.2714, 0.0856, 0.827], ["O", 0.654, 0.3915, 0.2836], ["O", 0.5809, 0.5547, 0.233], ["O", 0.9634, 0.4271, 0.6299], ["O", 0.7748, 0.6508, 0.8462], ["O", 0.5481, 0.3037, 0.7344], ["O", 0.1541, 0.6647, 0.7642], ["La", 0.743, 0.9842, 0.3387], ["O", 0.2424, 0.3569, 0.2701], ["O", 0.0332, 0.9186, 0.8093], ["O", 0.1089, 0.4654, 0.8447], ["O", 0.6918, 0.8051, 0.4106], ["O", 0.159, 0.1635, 0.3506], ["O", 0.2402, 0.0986, 0.7352], ["La", 0.1571, 0.5462, 0.2802], ["O", 0.0022, 0.3112, 0.239], ["O", 0.1748, 0.5263, 0.3778], ["O", 0.9516, 0.0843, 0.7011], ["O", 0.0702, 0.8621, 0.3853], ["La", 0.6345, 0.1445, 0.7827], ["O", 0.962, 0.0263, 0.2706], ["O", 0.4024, 0.5599, 0.4877], ["La", 0.1021, 0.9181, 0.2972], ["O", 0.6561, 0.8388, 0.5278], ["O", 0.5415, 0.5175, 0.6592], ["O", 0.5115, 0.8914, 0.3508], ["O", 0.4506, 0.613, 0.3131], ["O", 0.3592, 0.7041, 0.2285], ["O", 0.6829, 0.2464, 0.5006], ["O", 0.8458, 0.4366, 0.7869], ["O", 0.0986, 0.3996, 0.7276], ["O", 0.9285, 0.4909, 0.3106], ["La", 0.4206, 0.326, 0.3117], ["Nb", 0.3462, 0.0381, 0.6906], ["La", 0.9502, 0.8397, 0.6467], ["O", 0.3952, 0.9768, 0.7581], ["La", 0.6379, 0.5933, 0.5665], ["H", 0.8911, 0.6054, 0.2798], ["H", 0.9018, 0.2716, 0.237], ["H", 0.7875, 0.6487, 0.2558], ["H", 0.6081, 0.5227, 0.2013], ["H", 0.1015, 0.091, 0.9228], ["H", 0.5441, 0.4732, 0.9328], ["H", 0.4847, 0.6863, 0.8879], ["H", 0.7804, 0.6764, 0.8833]]}, "structure_after_r2scan": {"lattice_angstrom": [[11.0, 0.0, 0.0], [-5.5, 9.526, 0.0], [0.0, 0.0, 24.961]], "sites_fractional": [["Mo", 0.1773, 0.6649, 0.0682], ["S", 0.8437, 0.3298, 0.0053], ["S", 0.8432, 0.3302, 0.131], ["Mo", 0.3428, 0.9985, 0.0679], ["S", 0.0111, 0.6648, 0.0055], ["S", 0.0106, 0.6634, 0.131], ["Mo", 0.1748, 0.1631, 0.0687], ["S", 0.8431, 0.8309, 0.0058], ["S", 0.8428, 0.8301, 0.1314], ["Mo", 0.3423, 0.4966, 0.0688], ["S", 0.0083, 0.1629, 0.0062], ["S", 0.0088, 0.1632, 0.1316], ["Mo", 0.5094, 0.8327, 0.0685], ["S", 0.1761, 0.4967, 0.0059], ["S", 0.1749, 0.4965, 0.1309], ["Mo", 0.509, 0.3304, 0.068], ["S", 0.1749, 0.9971, 0.0058], ["S", 0.1757, 0.9968, 0.1312], ["Mo", 0.6772, 0.6642, 0.0683], ["S", 0.3403, 0.3292, 0.0063], ["S", 0.3421, 0.3294, 0.1311], ["Mo", 0.8423, 0.9969, 0.0689], ["S", 0.5095, 0.665, 0.0064], ["S", 0.5107, 0.6657, 0.1298], ["Mo", 0.6763, 0.1647, 0.0682], ["S", 0.3434, 0.832, 0.0054], ["S", 0.3428, 0.8338, 0.1307], ["Mo", 0.8452, 0.4968, 0.0679], ["S", 0.5097, 0.1647, 0.0052], ["S", 0.5095, 0.1646, 0.1309], ["Mo", 0.0093, 0.83, 0.0685], ["S", 0.6781, 0.4976, 0.006], ["S", 0.6786, 0.4963, 0.1293], ["Mo", 0.009, 0.3294, 0.0686], ["S", 0.6764, 0.9978, 0.0059], ["S", 0.6759, 0.9989, 0.1314], ["O", 0.211, 0.6603, 0.5752], ["O", 0.8654, 0.6901, 0.5818], ["O", 0.3193, 0.321, 0.8104], ["O", 0.3354, 0.1779, 0.6434], ["La", 0.0562, 0.6401, 0.4086], ["O", 0.2288, 0.9678, 0.5269], ["O", 0.5189, 0.2145, 0.8448], ["O", 0.2076, 0.2854, 0.47], ["O", 0.3389, 0.0794, 0.2832], ["La", 0.9616, 0.7054, 0.7845], ["Nb", 0.6428, 0.3226, 0.4459], ["O", 0.6924, 0.1598, 0.2924], ["La", 0.4176, 0.6683, 0.4015], ["Nb", 0.4069, 0.3935, 0.4695], ["O", 0.5715, 0.2555, 0.3721], ["O", 0.7782, 0.7653, 0.7334], ["La", 0.3045, 0.3249, 0.7066], ["O", 0.903, 0.6921, 0.2607], ["La", 0.4592, 0.1793, 0.5664], ["Nb", 0.5928, 0.6869, 0.6999], ["O", 0.5144, 0.0847, 0.6527], ["O", 0.7519, 0.0787, 0.431], ["O", 0.8219, 0.3973, 0.4068], ["Nb", 0.2563, 0.8078, 0.5227], ["Nb", 0.9488, 0.2385, 0.6595], ["Nb", 0.7378, 0.3321, 0.3233], ["Nb", 0.9957, 0.4044, 0.7897], ["O", 0.4119, 0.3751, 0.5491], ["La", 0.732, 0.4006, 0.6785], ["Nb", 0.7592, 0.9332, 0.4655], ["O", 0.9536, 0.023, 0.4683], ["O", 0.2019, 0.8765, 0.6636], ["O", 0.635, 0.843, 0.2519], ["O", 0.4414, 0.4452, 0.3971], ["O", 0.8894, 0.2146, 0.8098], ["O", 0.0329, 0.416, 0.5008], ["O", 0.6673, 0.3988, 0.5919], ["La", 0.0011, 0.2794, 0.4302], ["La", 0.6096, 0.9474, 0.6113], ["La", 0.5762, 0.4354, 0.8165], ["La", 0.3999, 0.757, 0.7868], ["O", 0.7033, 0.7945, 0.6343], ["O", 0.3908, 0.6673, 0.8738], ["O", 0.6464, 0.4809, 0.4757], ["O", 0.441, 0.9322, 0.5508], ["La", 0.1386, 0.6273, 0.6729], ["O", 0.1516, 0.3392, 0.635], ["O", 0.1601, 0.1568, 0.8988], ["O", 0.2056, 0.7668, 0.2971], ["La", 0.2608, 0.4049, 0.8843], ["O", 0.8458, 0.1369, 0.6015], ["O", 0.5002, 0.4871, 0.901], ["Nb", 0.4994, 0.66, 0.2445], ["La", 0.8954, 0.4948, 0.5482], ["O", 0.7995, 0.2256, 0.7037], ["O", 0.4279, 0.2203, 0.4631], ["O", 0.633, 0.9318, 0.79], ["O", 0.2997, 0.771, 0.4542], ["O", 0.0521, 0.6967, 0.4958], ["O", 0.9422, 0.212, 0.341], ["La", 0.8721, 0.998, 0.7803], ["La", 0.432, 0.9373, 0.271], ["La", 0.1654, 0.035, 0.4489], ["La", 0.2134, 0.4426, 0.5532], ["Nb", 0.0636, 0.1946, 0.2923], ["O", 0.4843, 0.5885, 0.7615], ["O", 0.9355, 0.6468, 0.6909], ["O", 0.4723, 0.7644, 0.6873], ["La", 0.2712, 0.09, 0.8265], ["O", 0.6475, 0.4012, 0.2819], ["O", 0.5608, 0.5312, 0.2197], ["O", 0.9546, 0.428, 0.6304], ["O", 0.7925, 0.6192, 0.855], ["O", 0.5396, 0.2974, 0.7352], ["O", 0.1405, 0.6492, 0.7669], ["La", 0.7318, 0.9762, 0.3345], ["O", 0.2363, 0.3375, 0.266], ["O", 0.0205, 0.9242, 0.8144], ["O", 0.105, 0.4662, 0.8498], ["O", 0.6899, 0.8087, 0.4083], ["O", 0.1603, 0.1495, 0.3484], ["O", 0.2317, 0.0981, 0.7363], ["La", 0.1525, 0.5339, 0.2843], ["O", 0.993, 0.3003, 0.2402], ["O", 0.1704, 0.5155, 0.379], ["O", 0.9649, 0.0908, 0.6943], ["O", 0.0777, 0.8553, 0.389], ["La", 0.6362, 0.1511, 0.7846], ["O", 0.961, 0.0133, 0.2678], ["O", 0.4215, 0.5704, 0.4895], ["La", 0.1069, 0.9137, 0.3014], ["O", 0.6657, 0.8517, 0.5285], ["O", 0.5332, 0.5217, 0.6608], ["O", 0.4991, 0.8715, 0.3447], ["O", 0.4358, 0.5877, 0.3106], ["O", 0.3486, 0.6776, 0.223], ["O", 0.6827, 0.2499, 0.5034], ["O", 0.8399, 0.4373, 0.7828], ["O", 0.0916, 0.395, 0.7283], ["O", 0.9226, 0.4851, 0.3093], ["La", 0.4101, 0.3125, 0.3165], ["Nb", 0.3451, 0.0436, 0.6922], ["La", 0.9462, 0.8432, 0.6481], ["O", 0.3904, 0.9799, 0.7612], ["La", 0.6306, 0.599, 0.5679], ["H", 0.8956, 0.6048, 0.2754], ["H", 0.8932, 0.2647, 0.2441], ["H", 0.811, 0.6699, 0.2479], ["H", 0.6062, 0.482, 0.2369], ["H", 0.0692, 0.0764, 0.9053], ["H", 0.5655, 0.4887, 0.9271], ["H", 0.4807, 0.6911, 0.889], ["H", 0.7945, 0.6851, 0.8808]]}, "definitions": "The barrier for holes is the channel's valence edge less the insulator's, and that for electrons is the insulator's conduction edge less the channel's. By our own rule, the glass's valence edge passes over one filled level for every 20 anions, which in oxides usually puts it 0.2 to 0.7 eV under the highest, and with nitrogen can put it further. Its conduction edge passes over up to as many empty levels that are spread over fewer than ten atoms.", "run_times": ["r²SCAN and HSE06 on the channel in our DFT code, 2 runs (3 to 12 atoms): 8 to 30 s each on 16 vCPUs (AMD EPYC, Intel Xeon).", "melt, quench and vibrations of the glass with PET-MAD, 6 runs (95 atoms): 1,487 to 1,831 s each on 4 vCPUs (AMD EPYC, Intel Xeon).", "r²SCAN relaxation of the glass in our DFT code, 6 runs (95 atoms): 283 to 873 s each on 16 vCPUs (AMD EPYC, Intel Xeon).", "levels of the glass in our DFT code, once with HSE06 and twice with dielectric-dependent PBE0, 6 runs (95 atoms): 254 to 528 s each on 16 vCPUs (AMD EPYC, Intel Xeon).", "melt and quench of the film with PET-MAD, 16 runs (113 atoms): 694 to 1,954 s each on 4 vCPUs (AMD EPYC, Intel Xeon).", "relaxation of the sheet on the film with PET-MAD and D3, 16 runs (149 atoms): 241 to 1,990 s each on 4 vCPUs (AMD EPYC, Intel Xeon).", "r²SCAN+rVV10 relaxation of the stack in our DFT code, 16 runs (149 atoms): 72 to 165 s each on 16 vCPUs (AMD EPYC)."]}